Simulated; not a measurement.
{"title": "Co-reactant's ligand exchange, on α-cristobalite SiO₂(101) with 4.9 single silanols per nm²: first MoCl₅ binds at O–H and loses Cl as HCl; then H₂O replaces the grafted group's Cl with OH, releasing HCl (twice); and in this step H₂O replaces the grafted group's Cl with OH, releasing HCl", "sort": "co-reactant's ligand exchange", "process": "Steps of this sort occur in a co-reactant's half-cycle of atomic layer deposition. These molecules and this surface are one of many combinations that were calculated for comparison, and need not be a working process.", "equation": "O–MoCl₂(OH)₂* + H₂O → O–MoCl(OH)₃* + HCl", "notation": "A star marks what is bound to the surface. The atoms before a grafted atom count the surface's hydrogens that its ligands have taken, and it may be bonded to more.", "surface": "α-cristobalite SiO₂(101) with 4.9 single silanols per nm², carrying the product of O–H* + MoCl₅ → O–MoCl₄* + HCl, and then of O–MoCl₄* + H₂O → O–MoCl₃(OH)* + HCl, and then of O–MoCl₃(OH)* + H₂O → O–MoCl₂(OH)₂* + HCl. As first prepared, its Mo atom was bonded to one O of the face's own", "molecules": ["MoCl₅, molybdenum pentachloride", "H₂O, water", "HCl, hydrogen chloride"], "series": [{"series": "on α-cristobalite SiO₂(101) with 4.9 single silanols per nm²: first MCl₅ binds at O–H and loses Cl as HCl; then H₂O replaces the grafted group's Cl with OH, releasing HCl (twice); and in this step H₂O replaces the grafted group's Cl with OH, releasing HCl", "what_changes": "the central atom M", "here": "Mo"}, {"series": "on α-cristobalite SiO₂(101) with 4.9 single silanols per nm²: H₂O replaces one Cl of grafted MoCl₅ after another", "what_changes": "the number of ligands already replaced", "here": 2}], "method": {"slab": "The slab was cut from the bulk crystal, with two sheets of tetrahedra. Its lowest layers are held at the bulk's places, and their cut bonds are capped with H. Its top was annealed with the learned potential PET-MAD-S 1.6, and r²SCAN+rVV10 then chose among several forms. The cell has r²SCAN+rVV10's own lattice constants. For this record DFT relaxed all but the 40 held atoms of the slab's 118 (MoSi₃₂H₁₇O₆₆Cl₂), in a periodic cell of 12.86 by 12.86 Å at 99° (1.63 nm²) that is 25 Å high.", "dft": "Plane-wave PAW DFT in our DFT code, with a cutoff of 540 eV (around which the plane waves fade out), the Γ point alone, Gaussian smearing of 0.01 eV and a dipole correction. Each gas is one molecule in a box, at the same cutoff. Structures were converged on r²SCAN+rVV10's own forces, to 0.03 eV/Å unless a doubt says otherwise, by our optimiser, in which a learned potential only chooses the next point. Each energy is then a single point with a search for lower electronic states, magnetic ones included. The values in HSE06-D3(BJ), rev-vdW-DF2, RPBE and ωB97M-V are such single points on r²SCAN+rVV10's structures, and not those methods' own minima or saddles. RPBE has no dispersion term, so can put a state that dispersion binds, as it does a large adsorbed molecule, far too high.", "search": "Paths were searched with the potential PET-MAD (PET-MAD-S 1.6, learned from r²SCAN without spin), with D3(BJ) added. From 4 choices of reacting atoms it relaxed 249 poses with the bonds half made, tried to climb from 33 of them to saddles, and drove the bonds from 20 other starts, and found 37 paths, repeats included. The choices were of these sorts: at the grafted Mo, with the molecule's hydrogen going straight to the Cl; at the grafted Mo, with the molecule's proton passed on by an OH bonded to one Si. A second learned potential made 151 further searches for saddles and relaxed 200 poses of the adsorbed gas. 6 of the lowest paths were then tried in DFT. The record gives one that runs downhill from the gas if there is one, and otherwise the lowest, preferring those without side reactions. Each saddle has a negative curvature in DFT, and was followed down on both sides. A lower path, or another reaction altogether, may exist. Any barrier between the gas and the path's start wasn't searched for in DFT. For the starting surface and adsorbed gas, DFT also began from a like step's form, with this step's elements put in and relaxed on a learned potential.", "clusters": "A value “on a cluster” is the slab's in HSE06-D3(BJ), plus the named method's less HSE06-D3(BJ)'s on H13Cl2MoO6Si2, which is cut from each structure around the reacting atoms, with H on its 7 cut bonds. A gas is its own cluster. Those runs are our DFT code's, all-electron and scalar-relativistic, with the functionals in x2c-TZVPPall with added diffuse functions, and with no counterpoise correction. CCSD(T) is on restricted Hartree–Fock orbitals, with a frozen core and frozen natural orbitals, in x2c-TZVPPall, and MP2 adds the step to x2c-QZVPPall with diffuse functions, without extrapolating. Whatever the cluster leaves out, such as most of a molecule's binding by dispersion, stays the hybrid's. As a test of the cut, the change from r²SCAN+rVV10 to HSE06-D3(BJ) in the barrier differs by 0.03 eV between cluster and slab, or 4% of that value.", "zero_point_terms": "They are harmonic, from the vibrations of 11 atoms at and around the reacting bonds, with all the others held. Each is for r²SCAN+rVV10's own states, and needn't suit a method whose value is between others. ", "warnings": "The optimiser's points go through the program's interface for dynamics, which can warn of a trajectory's energy whenever the search jumps to an unrelated structure. A real change of electronic state at a given structure shows against its single point, and is then listed as a doubt."}, "known_errors": ["This sort of step missed our check against measurements. Against 4 measured apparent activation energies, of silanes with silica's OH and of water with Al–CH₃, with zero-point terms added, r²SCAN+rVV10 was off by 0.27 eV on average (31% of their mean size), and too low in 2. On the same structures the error was 0.26 eV (30%) in HSE06-D3(BJ), 0.28 eV (33%) in rev-vdW-DF2, 0.48 eV (56%) in RPBE. Of 5 differences over 0.3 eV between those cases, r²SCAN+rVV10 had the right sign in 3, and was off by 0.45 eV (55%) on average. One reference was measured in supercritical CO₂, and one is our slope through two measured rates. No barrier of a metal precursor, or on a nitride, was checked. As a rough test of energies, one molecule's ligand exchanges in r²SCAN+rVV10 released this share of a whole cycle's measured heat, which includes the film's condensation: 72% for Al₂O₃.", "In 97 random steps of this kind, searched with one potential, a second search with twice the tries found a path more than 0.1 eV lower, or one with no barrier, in 16, where barriers averaged 0.9 eV. Three slower ones hadn't ended, and neither search can find a mechanism that wasn't among its routes.", "On our structures, mostly of non-metals, VASP's single points repeated 133 of r²SCAN+rVV10's barriers to 0.008 eV on average (1% of their mean size), and 159 reaction energies to 0.012 eV (1%). A finer k-mesh moved such values by under 0.01 eV on average (under 1%), and by 0.17 eV at most.", "Energies are electronic ones, extrapolated to no smearing, with no zero-point, thermal or entropy terms and no spin–orbit coupling. They hold for this slab and coverage, and the slab's size wasn't varied for this case."], "doubts": ["Some of these results are doubtful; see the notes after them."], "reacting_bonds": {"site_and_mechanism": "at the grafted Mo, with the molecule's hydrogen going straight to the Cl", "bonds_to_form": ["H120–Cl112", "Mo111–O119"], "bonds_to_break": ["O119–H120"], "bonds_free_to_break_or_stay": ["Mo111–Cl112"]}, "outcome": "Two saddles were found on the path. The path's largest rise is from the adsorbed complex to the products apart.", "values": [{"quantity": "barrier", "definition": "The energy of saddle 1 less that of the adsorbed complex. It's the path's largest rise from a minimum to a later saddle. The path itself starts 0.33 eV above the latter, and no barrier between those two was calculated.", "eV": {"r²SCAN+rVV10": 0.91, "CCSD(T) on a cluster": 0.98, "HSE06-D3(BJ)": 0.85, "rev-vdW-DF2": 0.87, "RPBE": 0.6, "ωB97M-V on a cluster": 0.99}, "agreement": "The slab's 3 methods with dispersion span 0.06 eV, or 7% of r²SCAN+rVV10's value.", "zero_point_term_to_add_eV": {"r²SCAN+rVV10": -0.03}}, {"quantity": "saddle's energy from the gas", "definition": "The energy of saddle 1 less that of the reactants apart. It's negative where the saddle lies below the gas's level.", "eV": {"r²SCAN+rVV10": 0.05, "CCSD(T) on a cluster": 0.2, "HSE06-D3(BJ)": 0.05, "rev-vdW-DF2": 0.1, "RPBE": 0.24, "ωB97M-V on a cluster": 0.19}, "agreement": "The slab's 3 methods with dispersion agree on the sign, and span 0.05 eV. RPBE, without dispersion, has the same sign as r²SCAN+rVV10.", "zero_point_term_to_add_eV": {"r²SCAN+rVV10": 0.07}}, {"quantity": "reverse barrier, out of an earlier well", "definition": "The energy of saddle 1 less that of intermediate 2. It's the largest such rise on the way back from the path's end. Intermediate 2 comes before the step's own change is complete, and from the path's end back to it the largest rise is only 0.00 eV in r²SCAN+rVV10.", "eV": {"r²SCAN+rVV10": 0.46, "CCSD(T) on a cluster": 0.6, "HSE06-D3(BJ)": 0.48, "rev-vdW-DF2": 0.42, "RPBE": 0.44, "ωB97M-V on a cluster": 0.49}, "agreement": "The slab's 3 methods with dispersion span 0.06 eV, or 13% of r²SCAN+rVV10's value.", "zero_point_term_to_add_eV": {"r²SCAN+rVV10": -0.05}}, {"quantity": "largest rise", "definition": "Each method's own largest rise from one state to a later one, between the reactants and the products, among the states that it calculated. In r²SCAN+rVV10 it's from the adsorbed complex to the products apart.", "eV": {"r²SCAN+rVV10": 1.26, "CCSD(T) on a cluster": 1.16, "HSE06-D3(BJ)": 1.17, "rev-vdW-DF2": 1.14, "RPBE": 0.6, "ωB97M-V on a cluster": 1.21}, "agreement": "The slab's 3 methods with dispersion span 0.12 eV, or 10% of r²SCAN+rVV10's value.", "zero_point_term_to_add_eV": {"r²SCAN+rVV10": -0.14}}, {"quantity": "adsorption energy", "definition": "The energy of the adsorbed complex less that of the reactants apart. It's negative where the gas binds, before it reacts. Only places near the reacting sites were searched.", "eV": {"r²SCAN+rVV10": -0.86, "CCSD(T) on a cluster": -0.78, "HSE06-D3(BJ)": -0.8, "rev-vdW-DF2": -0.77, "RPBE": -0.36, "ωB97M-V on a cluster": -0.8}, "agreement": "The slab's 3 methods with dispersion agree on the sign, and span 0.09 eV, or 10% of r²SCAN+rVV10's value. RPBE, without dispersion, has the same sign as r²SCAN+rVV10.", "zero_point_term_to_add_eV": {"r²SCAN+rVV10": 0.1}}, {"quantity": "reaction energy", "definition": "The energy of the products apart less that of the reactants apart. It's negative where the step releases energy. The surface after was relaxed from this path's end, and may not be in its lowest form.", "eV": {"r²SCAN+rVV10": 0.4, "CCSD(T) on a cluster": 0.38, "HSE06-D3(BJ)": 0.37, "rev-vdW-DF2": 0.36, "RPBE": 0.07, "ωB97M-V on a cluster": 0.41}, "agreement": "The slab's 3 methods with dispersion agree on the sign, and span 0.04 eV, or 10% of r²SCAN+rVV10's value. RPBE, without dispersion, has the same sign as r²SCAN+rVV10.", "zero_point_term_to_add_eV": {"r²SCAN+rVV10": -0.05}}, {"quantity": "reaction energy to the lowest product found", "definition": "The same equation's energy, to the lowest product of a separate search over sites and conformers, which a learned potential proposed and DFT relaxed. No path to that product was calculated. This case's series take this value. Its route or site, before it relaxed: at the grafted Mo, with the molecule's proton passed on by an OH bonded to one Si. In it O104 is bonded to H120, Si81 and Mo111; Mo111 is bonded to O116, O114, O119, O98, Cl113 and O104; O119 is bonded to H121 and Mo111; H120 is bonded to O104. It's the lower of the two in r²SCAN+rVV10, but in RPBE the product of the plain reaction energy lies lower.", "eV": {"r²SCAN+rVV10": 0.23, "HSE06-D3(BJ)": 0.29, "rev-vdW-DF2": 0.24, "RPBE": 0.23}, "agreement": "The slab's 3 methods with dispersion agree on the sign, and span 0.06 eV, or 26% of r²SCAN+rVV10's value. RPBE, without dispersion, has the same sign as r²SCAN+rVV10."}, {"quantity": "reaction energy before anything leaves", "definition": "The energy of the path's end less that of the reactants apart.", "eV": {"r²SCAN+rVV10": -0.04, "CCSD(T) on a cluster": 0.06, "HSE06-D3(BJ)": -0.04, "rev-vdW-DF2": -0.03, "RPBE": 0.08, "ωB97M-V on a cluster": 0.1}, "agreement": "The slab's 3 methods with dispersion agree on the sign, and span 0.01 eV. RPBE, without dispersion, has the opposite sign to r²SCAN+rVV10. CCSD(T) on a cluster has the opposite sign to r²SCAN+rVV10. ωB97M-V on a cluster has the opposite sign to r²SCAN+rVV10.", "zero_point_term_to_add_eV": {"r²SCAN+rVV10": -0.02}}, {"quantity": "desorption energy of what leaves", "definition": "The energy of the products apart less that of the path's end. It includes the surface's relaxation afterwards, and no barrier to it was searched for.", "eV": {"r²SCAN+rVV10": 0.44, "CCSD(T) on a cluster": 0.32, "HSE06-D3(BJ)": 0.41, "rev-vdW-DF2": 0.4, "RPBE": -0.01, "ωB97M-V on a cluster": 0.31}, "agreement": "The slab's 3 methods with dispersion agree on the sign, and span 0.04 eV, or 9% of r²SCAN+rVV10's value.", "zero_point_term_to_add_eV": {"r²SCAN+rVV10": -0.02}}], "rate_constants": {"about": "log₁₀ of rates in s⁻¹ over one saddle at one site, by harmonic transition-state theory. Each takes its method's energies, and r²SCAN+rVV10's quantum vibrations of the atoms that the zero-point terms cover, with those under 50 cm⁻¹ raised to that. The spread is that of the methods with dispersion. It isn't the whole error, since tunnelling, other paths, anharmonic motion and the other atoms' entropy are left out. None is given where a barrier is too low for the theory, or from a molecule that the method binds by under 3kT. They haven't been checked against measurements, and aren't rates of growth or etching.", "tables": [{"of": "From the gas over saddle 1. It's for a free site and an ideal gas at 1 Torr, and holds while adsorbed molecules mostly desorb again. None is given where they would mostly fill the site. The products lie above this saddle, so the whole step can be far slower.", "rates": [{"celsius": 100, "log10_per_second": {"r²SCAN+rVV10": null, "CCSD(T) on a cluster": -1.3, "HSE06-D3(BJ)": 0.6, "rev-vdW-DF2": 0.0, "RPBE": -1.9, "ωB97M-V on a cluster": -1.2}}, {"celsius": 200, "log10_per_second": {"r²SCAN+rVV10": 0.9, "CCSD(T) on a cluster": -0.7, "HSE06-D3(BJ)": 0.8, "rev-vdW-DF2": 0.3, "RPBE": -1.1, "ωB97M-V on a cluster": -0.6}, "spread_in_decades": 1.6}, {"celsius": 300, "log10_per_second": {"r²SCAN+rVV10": 1.0, "CCSD(T) on a cluster": -0.3, "HSE06-D3(BJ)": 1.0, "rev-vdW-DF2": 0.6, "RPBE": -0.6, "ωB97M-V on a cluster": -0.2}, "spread_in_decades": 1.3}, {"celsius": 400, "log10_per_second": {"r²SCAN+rVV10": 1.1, "CCSD(T) on a cluster": 0.0, "HSE06-D3(BJ)": 1.1, "rev-vdW-DF2": 0.8, "RPBE": -0.3, "ωB97M-V on a cluster": 0.1}, "spread_in_decades": 1.1}]}, {"of": "From the adsorbed complex over saddle 1. The molecule can desorb instead, so this doesn't rank gases by how readily they react. The products lie above this saddle, so the whole step can be far slower.", "rates": [{"celsius": 100, "log10_per_second": {"r²SCAN+rVV10": 0.6, "CCSD(T) on a cluster": -0.3, "HSE06-D3(BJ)": 1.5, "rev-vdW-DF2": 1.1, "RPBE": 4.8, "ωB97M-V on a cluster": -0.5}, "spread_in_decades": 2.0}, {"celsius": 200, "log10_per_second": {"r²SCAN+rVV10": 3.1, "CCSD(T) on a cluster": 2.4, "HSE06-D3(BJ)": 3.7, "rev-vdW-DF2": 3.5, "RPBE": 6.4, "ωB97M-V on a cluster": 2.2}, "spread_in_decades": 1.5}, {"celsius": 300, "log10_per_second": {"r²SCAN+rVV10": 4.7, "CCSD(T) on a cluster": 4.1, "HSE06-D3(BJ)": 5.2, "rev-vdW-DF2": 5.0, "RPBE": 7.4, "ωB97M-V on a cluster": 4.0}, "spread_in_decades": 1.2}, {"celsius": 400, "log10_per_second": {"r²SCAN+rVV10": 5.8, "CCSD(T) on a cluster": 5.3, "HSE06-D3(BJ)": 6.3, "rev-vdW-DF2": 6.1, "RPBE": 8.1, "ωB97M-V on a cluster": 5.2}, "spread_in_decades": 1.1}]}, {"of": "Backwards from intermediate 2 over saddle 1. ", "rates": [{"celsius": 100, "log10_per_second": {"r²SCAN+rVV10": 7.0, "CCSD(T) on a cluster": 5.0, "HSE06-D3(BJ)": 6.7, "rev-vdW-DF2": 7.4, "RPBE": 7.2, "ωB97M-V on a cluster": 6.5}, "spread_in_decades": 2.4}, {"celsius": 200, "log10_per_second": {"r²SCAN+rVV10": 8.1, "CCSD(T) on a cluster": 6.6, "HSE06-D3(BJ)": 7.9, "rev-vdW-DF2": 8.5, "RPBE": null, "ωB97M-V on a cluster": 7.8}, "spread_in_decades": 1.9}, {"celsius": 300, "log10_per_second": {"r²SCAN+rVV10": 8.9, "CCSD(T) on a cluster": 7.6, "HSE06-D3(BJ)": 8.7, "rev-vdW-DF2": 9.2, "RPBE": null, "ωB97M-V on a cluster": 8.6}, "spread_in_decades": 1.6}, {"celsius": 400, "log10_per_second": {"r²SCAN+rVV10": 9.4, "CCSD(T) on a cluster": 8.3, "HSE06-D3(BJ)": 9.3, "rev-vdW-DF2": 9.7, "RPBE": null, "ωB97M-V on a cluster": 9.2}, "spread_in_decades": 1.4}]}]}, "notes": ["Where two minima follow each other on the path, the saddle between them wasn't located. They can differ in conformation or in bonding."], "states": {"about": "All of these are r²SCAN+rVV10's, unless a key names another method. An atom's number is its place in the cell, and a bonded neighbour is any atom within about 1.3 times the sum of the covalent radii, which at a saddle can be a mere contact. Energies count from the surface before the step, with any arriving gas far away. An imaginary wavenumber is from DFT's curvature along a direction that the optimiser's model gave, so its size is a lower limit. Stiff vibrations are the harmonic ones above 1300 cm⁻¹, of the atoms around the reacting bonds alone. Atoms' moments are Hirshfeld's. A slab's gap and edges are those of the whole thin slab at its k-points, surface states and underside included, so they aren't the material's own. Where a molecule has no bound empty level, its LUMO is a state of its box. The dipole is the whole cell's, and is positive where its positive end is on top.", "in_order": [{"state": "the surface before the step", "is": "a minimum", "lengths_Å": {"Mo111–Cl112": 2.39}, "stiff_vibrations_per_cm": [3070, 3778], "bonded_neighbours_Å": {"Mo111": "O116 1.80, O114 1.92, O98 1.94, O104 2.43, Cl113 2.25, Cl112 2.39", "Cl112": "Mo111 2.39"}, "bader_charges_e": {"Mo111": 2.49, "Cl112": -0.61}, "moments_muB": {"cell": 1.0, "Mo111": 0.78}, "gap_eV": {"r²SCAN+rVV10": 1.2, "HSE06-D3(BJ)": 2.55}, "band_edges_from_the_vacuum_eV": {"r²SCAN+rVV10": {"highest_filled": -6.02, "lowest_empty": -4.83}, "HSE06-D3(BJ)": {"highest_filled": -6.99, "lowest_empty": -4.45}}, "dipole_e_Å": -0.46}, {"state": "the arriving gas", "is": "a molecule of H₂O", "lengths_Å": {"O119–H120": 0.96}, "stiff_vibrations_per_cm": [1642, 3811, 3913], "bonded_neighbours_Å": {"O119": "H120 0.96, H121 0.96", "H120": "O119 0.96"}, "bader_charges_e": {"O119": -1.13, "H120": 0.57}, "homo_lumo_gap_eV": {"r²SCAN+rVV10": 7.22, "HSE06-D3(BJ)": 7.97}}, {"state": "the adsorbed complex", "is": "a minimum off the path, the lowest that was found with the gas whole, which may lie at another site", "energy_eV": -0.86, "lengths_Å": {"O119–H120": 0.97, "O119–H102": 1.74, "O119–H101": 1.78}, "stiff_vibrations_per_cm": [1583, 2887, 3626, 3728, 3799], "bonded_neighbours_Å": {"H101": "O97 0.98", "H102": "O104 0.99", "O119": "H121 0.97, H120 0.97", "H120": "O119 0.97"}, "bader_charges_e": {"H101": 0.66, "H102": 0.66, "O119": -1.23, "H120": 0.64, "sum over the atoms from the gas": 0.03}, "moments_muB": {"cell": 1.0, "Mo111": 0.79}, "gap_eV": {"r²SCAN+rVV10": 1.23, "HSE06-D3(BJ)": 2.58}, "dipole_e_Å": -0.35}, {"state": "the path's start", "is": "a minimum", "energy_eV": -0.53, "lengths_Å": {"H120–Cl112": 3.02, "Mo111–O119": 2.28, "O119–H120": 0.96, "Mo111–Cl112": 2.46}, "stiff_vibrations_per_cm": [1592, 3266, 3717, 3734, 3836], "bonded_neighbours_Å": {"Mo111": "O98 1.81, O116 1.87, O114 1.90, O119 2.28, Cl113 2.35, Cl112 2.46", "Cl112": "Mo111 2.46", "O119": "H120 0.96, H121 0.97, Mo111 2.28", "H120": "O119 0.96"}, "bader_charges_e": {"Mo111": 2.5, "Cl112": -0.65, "O119": -1.17, "H120": 0.62, "sum over the atoms from the gas": 0.07}, "moments_muB": {"cell": 1.0, "Mo111": 0.82}, "gap_eV": {"r²SCAN+rVV10": 1.29, "HSE06-D3(BJ)": 2.66}, "dipole_e_Å": 0.32, "other_bonds_since_the_reactants": "O104–Mo111 parted"}, {"state": "saddle 1", "is": "a saddle", "energy_eV": 0.05, "lengths_Å": {"H120–Cl112": 1.77, "Mo111–O119": 2.09, "O119–H120": 1.06, "Mo111–Cl112": 3.49}, "angles_deg": {"O119–H120–Cl112": 160, "Mo111–Cl112–H120": 44, "H120–O119–Mo111": 102, "Cl112–Mo111–O119": 53}, "imaginary_wavenumber_per_cm": 73, "stiff_vibrations_per_cm": [1546, 2217, 3080, 3674, 3709], "bonded_neighbours_Å": {"Mo111": "O98 1.80, O116 1.85, O114 1.88, O119 2.09, Cl113 2.35", "Cl112": "none", "O119": "H121 0.97, H120 1.06, Mo111 2.09", "H120": "O119 1.06"}, "bader_charges_e": {"Mo111": 2.51, "Cl112": -0.71, "O119": -1.18, "H120": 0.61}, "moments_muB": {"cell": 1.0, "Mo111": 0.81}, "gap_eV": {"r²SCAN+rVV10": 1.57, "HSE06-D3(BJ)": 2.92}, "dipole_e_Å": 0.07, "other_bonds_since_the_reactants": "O104–Mo111 parted"}, {"state": "intermediate 1", "is": "a minimum", "energy_eV": -0.09, "lengths_Å": {"H120–Cl112": 1.68, "Mo111–O119": 2.07, "O119–H120": 1.09, "Mo111–Cl112": 4.44}, "other_bonds_since_the_reactants": "O104–Mo111 parted"}, {"state": "intermediate 2", "is": "a minimum", "energy_eV": -0.4, "lengths_Å": {"H120–Cl112": 1.89, "Mo111–O119": 2.13, "O119–H120": 1.02, "Mo111–Cl112": 4.26}, "stiff_vibrations_per_cm": [1580, 2780, 3122, 3746, 3758], "bonded_neighbours_Å": {"Mo111": "O114 1.71, O116 1.88, O98 1.92, O119 2.13, Cl113 2.33", "Cl112": "H108 1.62", "O119": "H121 0.97, H120 1.02, Mo111 2.13", "H120": "O119 1.02"}, "bader_charges_e": {"Mo111": 2.48, "Cl112": -0.64, "O119": -1.21, "H120": 0.62}, "moments_muB": {"cell": 1.0, "Mo111": 0.82}, "gap_eV": {"r²SCAN+rVV10": 2.03, "HSE06-D3(BJ)": 3.36}, "dipole_e_Å": 0.04, "other_bonds_since_the_reactants": "O105–H115 and H108–Cl112 formed, and O104–Mo111 and O114–H115 parted"}, {"state": "saddle 2", "is": "a saddle", "energy_eV": -0.03, "lengths_Å": {"H120–Cl112": 1.36, "Mo111–O119": 2.0, "O119–H120": 1.55, "Mo111–Cl112": 4.25}, "angles_deg": {"O119–H120–Cl112": 179, "Mo111–Cl112–H120": 25, "H120–O119–Mo111": 119, "Cl112–Mo111–O119": 37}, "imaginary_wavenumber_per_cm": 105, "stiff_vibrations_per_cm": [1940, 3731, 3745], "bonded_neighbours_Å": {"Mo111": "O114 1.77, O116 1.89, O98 1.90, O119 2.00, Cl113 2.33", "Cl112": "H120 1.36", "O119": "H121 0.97, Mo111 2.00", "H120": "Cl112 1.36"}, "bader_charges_e": {"Mo111": 2.51, "Cl112": -0.45, "O119": -1.16, "H120": 0.43}, "moments_muB": {"cell": 1.0, "Mo111": 0.82}, "gap_eV": {"r²SCAN+rVV10": 1.73, "HSE06-D3(BJ)": 3.11}, "dipole_e_Å": 0.01, "other_bonds_since_the_reactants": "O104–Mo111 parted"}, {"state": "the path's end", "is": "a minimum", "energy_eV": -0.04, "lengths_Å": {"H120–Cl112": 1.33, "Mo111–O119": 1.98, "O119–H120": 1.65, "Mo111–Cl112": 4.31}, "stiff_vibrations_per_cm": [1926, 2222, 3729, 3743], "bonded_neighbours_Å": {"Mo111": "O114 1.79, O116 1.89, O98 1.89, O119 1.98, Cl113 2.33", "Cl112": "H120 1.33", "O119": "H121 0.97, Mo111 1.98", "H120": "Cl112 1.33"}, "bader_charges_e": {"Mo111": 2.52, "Cl112": -0.42, "O119": -1.15, "H120": 0.4}, "moments_muB": {"cell": 1.0, "Mo111": 0.82}, "gap_eV": {"r²SCAN+rVV10": 1.61, "HSE06-D3(BJ)": 2.99}, "dipole_e_Å": 0.05, "other_bonds_since_the_reactants": "O104–Mo111 parted"}, {"state": "the surface after the step", "is": "a minimum", "lengths_Å": {"Mo111–O119": 1.92}, "stiff_vibrations_per_cm": [2783, 3742, 3747], "bonded_neighbours_Å": {"Mo111": "O114 1.82, O116 1.89, O98 1.90, O119 1.92, Cl113 2.34", "O119": "H121 0.97, Mo111 1.92"}, "bader_charges_e": {"Mo111": 2.53, "O119": -1.12}, "moments_muB": {"cell": 1.0, "Mo111": 0.82}, "gap_eV": {"r²SCAN+rVV10": 1.38, "HSE06-D3(BJ)": 2.76}, "band_edges_from_the_vacuum_eV": {"r²SCAN+rVV10": {"highest_filled": -5.86, "lowest_empty": -4.48}, "HSE06-D3(BJ)": {"highest_filled": -6.89, "lowest_empty": -4.13}}, "dipole_e_Å": 0.12, "other_bonds_since_the_reactants": "O104–Mo111 parted"}, {"state": "the leaving gas", "is": "a molecule of HCl", "lengths_Å": {"H120–Cl112": 1.28}, "stiff_vibrations_per_cm": [2970], "bonded_neighbours_Å": {"Cl112": "H120 1.28", "H120": "Cl112 1.28"}, "bader_charges_e": {"Cl112": -0.29, "H120": 0.29}, "homo_lumo_gap_eV": {"r²SCAN+rVV10": 7.77, "HSE06-D3(BJ)": 8.29}}]}, "structures": {"about": "Positions in Å of the reacting groups and the atoms that hold them, with the vacuum along +z. The slab is periodic in its plane, so two bonded atoms may be printed a cell apart. The minima and saddles are r²SCAN+rVV10's.", "the path's start": "O98 1.21 11.13 13.81; Mo111 0.56 11.47 15.46; Cl112 2.55 12.74 16.12; Cl113 1.38 9.57 16.58; O114 -0.38 13.12 15.34; O116 -1.14 10.68 15.34; O119 0.04 11.90 17.64; H120 0.03 12.85 17.78; H121 0.72 11.52 18.22", "saddle 1": "O98 1.17 11.05 13.91; Mo111 0.27 11.37 15.43; Cl112 3.16 13.25 15.96; Cl113 0.56 9.33 16.57; O114 -0.36 13.13 15.26; O116 -1.50 10.89 15.16; O119 1.00 12.07 17.26; H120 1.83 12.64 16.97; H121 1.34 11.32 17.79", "saddle 2": "O98 1.46 11.29 13.74; Mo111 0.67 11.57 15.45; Cl112 3.82 14.40 15.81; Cl113 0.36 10.84 17.63; O114 -0.08 13.17 15.32; O116 -0.53 10.21 14.93; O119 2.58 11.77 15.99; H120 3.26 13.17 15.89; H121 2.70 11.58 16.93", "the path's end": "O98 1.46 11.29 13.74; Mo111 0.70 11.53 15.46; Cl112 3.88 14.42 15.81; Cl113 0.40 10.82 17.66; O114 -0.11 13.12 15.34; O116 -0.45 10.12 14.96; O119 2.60 11.73 15.98; H120 3.33 13.21 15.88; H121 2.72 11.54 16.92"}, "notes_on_the_results": {"doubts": ["DFT reached a form of the surface 0.18 eV below the one that it began from, and energies count from the lower. A state that doesn't share that form may be too high by about as much.", "By intermediate 2, O114–H115 parted too. The equation doesn't show that, and the energies include it.", "Another proposed path, which might be lower, came to nothing in DFT. The path has a hump, at which no saddle was found."]}, "run_times": ["search for the lowest product with the learned potential PET-MAD and D3(BJ), 4 runs (118 to 121 atoms): 366 to 593 s each on 16 vCPUs (AMD EPYC, Intel Xeon).", "first guesses at the step's saddles with the learned potential PET-MAD and D3(BJ), 4 runs (118 to 121 atoms): 300 to 448 s each on 16 vCPUs (AMD EPYC, Intel Xeon).", "relaxations with a learned potential, and not DFT, 5 runs (116 to 121 atoms): 28 to 40 s each on one shared H100.", "checks of the proposed structures with the learned potential PET-MAD and D3(BJ), 5 runs (118 to 121 atoms): 37 to 484 s each on 8 vCPUs (AMD EPYC).", "r²SCAN+rVV10 relaxation in our DFT code, with the learned potential PET-MAD choosing the steps, 27 runs (112 to 121 atoms): 25 to 666 s each on 16 vCPUs (AMD EPYC, AMD EPYC 9755, Intel Xeon, Intel Xeon Platinum 8488C).", "r²SCAN+rVV10 single point in our DFT code, with a search for lower electronic states, 33 runs (112 to 121 atoms): 40 to 515 s each on 16 vCPUs (AMD EPYC, AMD EPYC 9755, Intel Xeon, Intel Xeon 6975P-C).", "r²SCAN+rVV10 relaxation of a molecule in our DFT code, with the learned potential PET-MAD choosing the steps, 3 runs (2 to 6 atoms): 12 to 64 s each on 8 vCPUs (AMD EPYC, Intel Xeon).", "r²SCAN+rVV10 single point of a molecule in our DFT code, with a search for lower electronic states, 3 runs (2 to 6 atoms): 15 to 55 s each on 8 vCPUs (AMD EPYC, Intel Xeon).", "search for the step's paths with the learned potential PET-MAD and D3(BJ) (121 atoms): 6,050 s on 16 vCPUs (AMD EPYC).", "searches for saddles and their ends with a learned potential, and not DFT, 3 runs (121 atoms): 28 to 347 s each on one shared H100.", "turning groups about their bonds, with no energies: 3 s on 4 vCPUs (AMD EPYC).", "r²SCAN+rVV10 search for saddles and their ends in our DFT code, with the learned potential PET-MAD choosing the steps (121 atoms): 13,325 s on 16 vCPUs (Intel Xeon).", "rev-vdW-DF2 single point in our DFT code, with a search for lower electronic states, 3 runs (118 to 121 atoms): 64 to 219 s each on 16 vCPUs (AMD EPYC, AMD EPYC 9755, Intel Xeon).", "RPBE single point in our DFT code, with a search for lower electronic states, 3 runs (118 to 121 atoms): 38 to 73 s each on 16 vCPUs (AMD EPYC, AMD EPYC 9755, Intel Xeon).", "HSE06-D3(BJ) single point in our DFT code, with a search for lower electronic states (119 atoms): 193 s on 16 vCPUs (AMD EPYC).", "ωB97M-V single point in our DFT code, with a search for lower electronic states (119 atoms): 1,468 s on 16 vCPUs (Intel Xeon).", "rev-vdW-DF2 single point of a molecule in our DFT code, with a search for lower electronic states, 2 runs (2 to 3 atoms): 9 to 11 s each on 8 vCPUs (AMD EPYC).", "RPBE single point of a molecule in our DFT code, with a search for lower electronic states, 2 runs (2 to 3 atoms): 6 s each on 8 vCPUs (AMD EPYC).", "HSE06-D3(BJ) single point of a molecule in our DFT code, with a search for lower electronic states, 2 runs (2 to 3 atoms): 9 to 12 s each on 8 vCPUs (AMD EPYC).", "HSE06-D3(BJ) single point in our DFT code, with a search for lower electronic states, 2 runs (118 to 121 atoms): 15 to 19 s each on one H100.", "rev-vdW-DF2 single points on 6 structures in our DFT code, with a search for lower electronic states (121 atoms): 937 s on 16 vCPUs (AMD EPYC 9755).", "RPBE single points on 6 structures in our DFT code, with a search for lower electronic states (121 atoms): 551 s on 16 vCPUs (AMD EPYC 9755).", "HSE06-D3(BJ) single points on 6 structures in our DFT code, with a search for lower electronic states (121 atoms): 89 s on one H100.", "r²SCAN+rVV10 force constants by finite differences in our DFT code, 8 runs (118 to 121 atoms): 1,011 to 2,221 s each on 16 vCPUs (AMD EPYC, AMD EPYC 9755, Intel Xeon).", "r²SCAN+rVV10 force constants by finite differences in our DFT code, 2 runs (2 to 3 atoms): 19 to 35 s each on 8 vCPUs (AMD EPYC).", "ωB97M-V single point in our DFT code, with a search for lower electronic states (121 atoms): 43 s on one H100.", "search for paths from the adsorbed complex with the learned potential PET-MAD and D3(BJ) (121 atoms): 6,254 s on 8 vCPUs (AMD EPYC 9755).", "single points of a molecule or a capped cluster in HSE06-D3(BJ), ωB97M-V, r²SCAN+rVV10, in a triple-zeta basis, in our DFT code, 10 runs (2 to 24 atoms): 4 to 248 s each on 8 vCPUs (AMD EPYC, AMD EPYC 9755, Intel Xeon).", "CCSD(T) of a molecule or a capped cluster in a triple-zeta basis, with MP2 in a quadruple-zeta one, in our DFT code, 8 runs (21 to 24 atoms): 583 to 1,707 s each on 32 vCPUs (AMD EPYC 9755).", "CCSD(T) of a molecule or a capped cluster in a triple-zeta basis, with MP2 in a quadruple-zeta one, in our DFT code, 2 runs (2 to 3 atoms): 4 to 9 s each on 8 vCPUs (AMD EPYC, Intel Xeon)."]}